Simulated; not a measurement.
{"formula": "NaPrTe2", "space_group": "Fd-3m", "property": "point defect", "of": {"defect": "Na vacancy"}, "method": {"name": "HSE06 supercell at one k-point, with the atoms held where r²SCAN+rVV10 left them after a search in PBEsol, and corrected for its size", "program": "VASP 6.6.1, with our DFT code for the band gap and the permittivities, and pydefect 0.10.1 for the correction"}, "notes": ["Charges from +1 to −1 were calculated, in a supercell of 64 atoms whose images lie 12.9 Å apart. There, at one mean-value k-point, away from Γ, VASP relaxed eight defect structures with PBEsol, and then, with r²SCAN+rVV10, the best at each charge that the defect held. A relaxation stops, often at its first step in the second functional, once it is predicted to gain under 4 meV more in the first or 8 meV in the second, and that gain is counted. One that runs out of steps may have up to 50 meV left. The size correction (after Kumagai and Oba) uses a static permittivity of 15.7.", "The remaining notes are on the crystal's structure and ground state.", "Pr is calculated as trivalent, with its 4f electrons held in the core, so their moment and levels are left out. Its PAW file is pslibrary's, regenerated with an added f projector that was set by agreement with VASP.", "The gap in r²SCAN+rVV10 is typically 20 to 30% too narrow, by our tests.", "With spin–orbit coupling a gap in r²SCAN+rVV10 is usually too narrow, so it needn't be nearer the real one than the gap without.", "The ground state's values with spin–orbit coupling are our DFT code's without it, plus the changes that VASP finds in r²SCAN, since our DFT code can't add it with our PAW files that hold 4f electrons in the core."], "caution": "Some of these results are doubtful; see the notes after them.", "values": {"host_band_gap_eV": 1.62, "stable_charges": [0, -1], "further_charges_may_be_stable": true, "transition_levels": [{"charges": "0/-1", "above_valence_band_eV": null, "below_conduction_band_eV": null}]}, "structure": {"origin_choice": 2, "cell": {"a": 12.869}, "sites": [["Na", "16c", 0, 0, 0], ["Pr", "16d", 0.5, 0.5, 0.5], ["Te", "32e", 0.2516, 0.2516, 0.2516]], "relaxed_in": "r²SCAN+rVV10", "starting_structure": "a measured one from the Crystallography Open Database"}, "ground_state": {"method": "r²SCAN+rVV10", "program": "our DFT code", "energy_above_hull_meV_per_atom": 0, "magnetic_order_without_4f_moments": "none"}, "notes_on_the_results": {"notes": ["VASP then ran HSE06 on three of the defect's structures and on the perfect cell, with the atoms held. Those are the states that were stable in r²SCAN or might become so, and the hybrid hasn't tested any other charge. The valence-band top is the perfect cell's highest level, moved by r²SCAN's step from its k-point to the true top, and the gap of 1.6 eV is HSE06's by our DFT code. These values leave out spin–orbit coupling, which narrows the ground state's gap by 0.29 eV. The 4f electrons of Pr are held in the core, so any band edge, level or trapping that they would bring is left out.", "A carrier is widely spread in the hybrid. In so small a cell its exchange with itself and the size correction then make its level too deep, so that isn't settled. In our tests such acceptors came out 0.15 to 0.35 eV deeper than measured.", "As the Fermi level rises through the gap, the defect's charge goes from 0 to −1. (0/−1) isn't settled, and came out 0.10 eV above the valence-band top and 1.52 eV below the conduction-band bottom. No positive state was found to be stable in the gap (though the crossing (+1/0) lies only 0.05 eV inside the valence band).", "Counting from the valence-band top, the study from r²SCAN+rVV10's energies, in the same gap, has (0/−1) shallow, about 0.046 eV from the valence-band top by a hydrogen-like model.", "At a charge of −1, its 6 nearest Te (at first 3.24 Å away) move by under 0.05 Å on average. At a charge of 0, with one unpaired electron, its 6 nearest Te (at first 3.24 Å away) move by under 0.05 Å on average.", "At a charge of 0 a carrier has a wide orbital, which in so small a cell gains up to 0.06 eV too much by exchange with itself, so it may be bound that much less.", "The study in r²SCAN has these doubts, which the hybrid hasn't tested. With the Fermi level at the valence-band top, Pr on Na's site and a distant vacancy of Pr together cost 0.7 eV less, so there this vacancy may turn into such a pair.", "The remaining notes are on the crystal's structure and ground state.", "The ground state's band edges weren't searched for again with spin–orbit coupling, so its gap with that may be too wide."], "on_the_method": {"known_error": "This sort of defect wasn't checked systematically, but donors' levels deeper than 0.1 eV were 0.3 eV from measured ones on average, and anion vacancies' 0.5 eV."}}, "run_times": {"this_property": ["Our DFT code, r²SCAN single point, 2 runs (16 atoms): 5 s (16 k-points) and 10 s (4×4×4 k-mesh) on 4 vCPUs.", "Our DFT code, r²SCAN single point with band energies, 3 runs (16 atoms): from 9 s (16 k-points, bands at 2 k-points) to 35 s (16 k-points, bands at 22 k-points) on 4 vCPUs (Intel Xeon), summing to 59 s.", "Our DFT code, HSE06 single point (16 atoms, 3×3×3 k-mesh): 66 s on 16 vCPUs (Intel Xeon).", "Our DFT code, r²SCAN DFPT Γ-point phonons, permittivity and Born charges with their ground state (16 atoms, 4×4×4 k-mesh, 6×6×6 k-mesh for the field's response in a reduced basis): 2.1 min on one H100 GPU.", "pydefect, finite-size charge corrections, 13 runs: 2 to 3 s each on 4 vCPUs, summing to 27 s.", "Its runs, timed or not, include those on the perfect crystal, and the semilocal search for the defect's structures."]}}